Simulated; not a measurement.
{"material": "amorphous SiO₂/largely crystalline HfO₂ with an oxide layer of 50% La and 50% Sm", "family": "dipole layers between amorphous silica and largely crystalline hafnia", "design": {"dopant": "La", "codopant": "Sm", "share": 50}, "added_cations_1e14_per_cm2": {"La": 3.63, "Sm": 3.63}, "method": "Learned potentials made this structure. NEP89 quenched the two films, and PET-MAD relaxed them, and then, with every mass set to 25 u, melted the middle of the stack at 5000 K, held it at 3200 K for 4.5 ps, cooled it to 1400 K in 9 ps and then to 100 K, and relaxed it. r²SCAN in our DFT code at 500 eV (PAW, Γ point, dipole correction) then relaxed it for up to 12 steps, towards 0.12 eV/Å. Atoms tagged 0 stayed where the potentials put them, and those tagged 2 moved as one body. The undoped stacks' and crystalline oxides' values were calculated beforehand in our DFT code, with the same PAW files. A threshold shift is the vacuum step of a blank, which is the same stack with a layer of HfO₂, less this stack's. The learned potential is poor for open 4f shells, so it melted Y in place of Sm, and only the DFT relaxation tells the two apart. There Sm is trivalent, with its 4f electrons held in the core, so their levels are left out of the gap.", "check_against_measurements": "This method missed its check: for six elements, differences between mean shifts were 0.32 V off, where 0.25 was allowed and predicting no change gives 0.44. That supports a large change's direction, and not its size. The other quantities are unchecked. No measured shift was compared for Sm.", "limits": "There is no silicon channel, gate metal or fixed charge, and the layer was put at the interface by hand. The potentials have no explicit long-range electrostatics. PET-MAD's energies favour large dipoles more than r²SCAN's do, so it probably exaggerates differences between layers. The slab's free faces can set its gap. The melt's height is fixed by an assumed volume for each oxide, which the added thickness mostly repeats.", "note": "This is one small glass. Its step scatters from glass to glass by 0.6 to 1.2 V, depending on the layer, so only the mean of many is a prediction. A state's shares are as our DFT code divides it among the atoms, and another division would give other shares.", "caution": "Some of these results are doubtful; see the notes after them.", "zero_of_the_shifts": "The blank only adds HfO₂ to HfO₂, which should shift nothing, yet its vacuum step lies 0.26 ± 0.05 V from that of the stack with no layer, for an unknown cause. So the zero of these shifts is unsure by about that much, and those from the blank were mostly more negative than the measured ones.", "threshold_shift_of_all_cells_V": {"mean": -0.546, "standard_error": 0.072, "cells": 128, "mean_from_the_stack_with_no_layer": -0.282}, "r2SCAN": {"vacuum_step_hafnia_less_silica_eV": -0.188, "slab_gap_eV": 3.969, "highest_filled_state_shares": {"O": 0.95, "Si": 0.04, "Hf": 0.0, "Sm": 0.01, "La": 0.01}, "lowest_empty_state_shares": {"O": 0.26, "Si": 0.07, "Hf": 0.0, "Sm": 0.01, "La": 0.66}, "threshold_shift_V": -0.56, "largest_force_left_eV_per_angstrom": 0.111, "dopants": {"La": {"effective_coordination_number": 4.61, "oxygen_bond_angstrom": 2.367, "share_of_its_oxygens_on_Si": 0.44, "share_of_its_oxygens_on_Hf": 0.61}, "Sm": {"effective_coordination_number": 5.94, "oxygen_bond_angstrom": 2.372, "share_of_its_oxygens_on_Si": 0.77, "share_of_its_oxygens_on_Hf": 0.32}}, "Si_O_Si_bridges": 38, "oxygens_on_one_Si": 20, "O_O_bonds": 0}, "structure_from_the_learned_potentials": {"cell_angstrom": [10.5, 10.5, 29.0], "elements": "O Si Si O Si Si O O O O O O O O Si Si O Si O O Si O Si O O O O O O O O O Si Si Si Si O Si O O O O O O O O O Si Si Si O O Si O Si Si Si O O Si O Si O O O O O O O O Si O O O O Hf O Hf Hf O O Hf O O Hf O O O O O O O O O Hf O O O O Hf Hf O Hf Hf Hf O O Hf O Hf O O Hf Hf Hf O Hf O Hf Hf O Hf O O O O O O O O O O O O Hf O O Hf O O Hf Hf O O O O Sm Sm O O O La O O O O O O La Sm La La O Sm", "tags": "00111101010010011110101010000111100000111001111110000100010111100000100121211221211121122222111212121221122221222221121211111112212111122221121211111111111111111111", "positions_angstrom": [[3.792, 8.636, 7.475], [7.759, 6.128, 5.742], [8.496, 1.062, 8.455], [9.646, 9.604, 12.182], [10.28, 8.929, 8.668], [0.454, 10.198, 11.497], [2.529, 9.743, 5.546], [4.049, 4.457, 9.42], [0.84, 8.974, 7.349], [9.647, 7.435, 8.691], [9.82, 1.981, 7.877], [0.315, 0.647, 5.857], [0.549, 9.383, 10.011], [5.934, 2.507, 5.451], [5.158, 8.145, 8.216], [6.201, 6.513, 14.037], [7.384, 3.031, 12.011], [3.234, 0.828, 8.867], [4.87, 1.271, 13.169], [5.305, 6.587, 7.834], [0.685, 5.35, 13.372], [7.894, 6.068, 7.353], [3.578, 5.325, 14.149], [7.062, 10.428, 5.406], [4.63, 9.39, 12.124], [6.581, 5.103, 5.294], [7.075, 1.338, 7.604], [5.059, 8.904, 5.168], [7.426, 7.683, 5.333], [5.123, 8.314, 9.79], [2.86, 7.832, 11.259], [8.323, 1.758, 9.895], [6.989, 2.05, 10.815], [0.003, 4.905, 5.881], [1.467, 10.311, 6.63], [2.9, 5.617, 5.675], [6.392, 8.9, 7.473], [5.436, 4.038, 5.759], [6.364, 0.611, 11.16], [4.6, 6.589, 13.59], [5.915, 2.858, 9.912], [0.161, 3.307, 5.727], [8.515, 2.015, 5.555], [3.513, 5.67, 15.71], [0.457, 1.287, 11.042], [9.588, 8.865, 18.429], [3.047, 2.247, 9.738], [10.135, 0.597, 15.722], [4.531, 2.837, 9.148], [7.073, 1.446, 5.985], [10.377, 5.223, 7.48], [4.625, 1.343, 8.183], [3.629, 8.592, 5.839], [9.028, 5.01, 9.699], [6.535, 8.962, 5.834], [9.963, 1.967, 6.257], [4.356, 5.309, 8.098], [8.802, 1.448, 16.115], [9.2, 5.596, 5.16], [5.746, 0.027, 12.571], [3.292, 10.106, 9.863], [3.91, 8.869, 10.738], [9.047, 10.042, 8.393], [1.372, 5.433, 5.207], [4.016, 4.548, 5.088], [2.956, 5.472, 7.3], [5.168, 4.098, 7.374], [2.117, 0.875, 7.704], [3.439, 0.266, 18.287], [3.246, 7.139, 5.267], [9.157, 5.873, 8.332], [6.225, 5.161, 14.947], [4.214, 7.408, 23.912], [9.533, 7.093, 16.258], [0.717, 10.223, 23.867], [4.55, 0.046, 16.539], [3.686, 9.864, 14.866], [0.716, 3.603, 22.377], [4.217, 8.854, 22.39], [7.177, 6.54, 12.73], [5.968, 5.018, 21.896], [9.609, 7.367, 19.874], [4.801, 8.459, 17.346], [3.104, 5.766, 18.328], [4.215, 3.602, 22.38], [0.665, 4.523, 14.755], [0.466, 1.721, 14.866], [5.968, 10.268, 21.906], [0.715, 4.968, 23.852], [7.714, 10.222, 23.867], [7.718, 4.969, 23.852], [2.466, 5.017, 21.896], [7.683, 3.847, 20.239], [0.841, 6.489, 20.104], [2.418, 9.647, 19.586], [7.713, 2.164, 23.908], [1.913, 8.36, 18.12], [7.713, 7.409, 23.911], [9.837, 9.615, 15.13], [5.965, 6.264, 23.482], [7.171, 1.792, 17.642], [4.214, 2.162, 23.91], [0.716, 8.856, 22.393], [0.29, 8.51, 16.664], [2.178, 5.124, 19.904], [2.467, 2.488, 22.095], [9.466, 7.742, 22.101], [7.716, 8.856, 22.391], [9.465, 10.268, 21.911], [5.903, 4.628, 19.669], [5.965, 7.741, 22.1], [2.465, 10.269, 21.908], [9.465, 6.263, 23.482], [9.464, 1.021, 23.492], [2.465, 6.264, 23.482], [0.551, 8.955, 20.383], [9.409, 3.805, 19.006], [0.716, 2.165, 23.907], [9.76, 0.009, 19.7], [5.965, 1.017, 23.489], [0.357, 4.342, 12.076], [9.781, 3.376, 15.593], [1.724, 10.127, 12.598], [6.035, 1.34, 16.048], [0.26, 3.506, 17.46], [4.069, 4.033, 20.26], [6.163, 6.532, 18.903], [9.465, 2.489, 22.097], [4.22, 10.22, 23.864], [8.814, 1.652, 19.015], [4.217, 4.968, 23.853], [1.873, 7.855, 15.587], [5.917, 3.186, 18.301], [1.063, 0.762, 19.565], [3.244, 7.182, 16.97], [9.466, 5.017, 21.895], [5.964, 2.489, 22.096], [7.714, 3.604, 22.378], [2.466, 7.743, 22.1], [3.326, 1.655, 16.044], [5.939, 8.657, 19.172], [2.466, 1.019, 23.49], [7.797, 8.638, 20.24], [0.716, 7.409, 23.911], [8.507, 3.962, 14.226], [9.02, 5.793, 18.842], [8.547, 8.478, 13.61], [8.584, 4.982, 12.141], [8.258, 3.733, 17.182], [6.379, 10.427, 18.273], [4.232, 8.841, 20.203], [6.222, 2.951, 14.25], [0.772, 3.684, 20.061], [0.564, 0.194, 16.996], [2.234, 5.935, 13.339], [6.904, 9.953, 13.472], [10.026, 6.477, 13.187], [6.852, 7.612, 15.029], [7.607, 6.113, 16.765], [2.794, 1.319, 13.98], [0.52, 3.177, 10.093], [2.079, 2.15, 17.843], [3.904, 3.799, 13.789], [2.8, 8.307, 13.422]]}, "structure_after_r2SCAN": {"cell_angstrom": [10.5, 10.5, 29.0], "elements": "O Si Si O Si Si O O O O O O O O Si Si O Si O O Si O Si O O O O O O O O O Si Si Si Si O Si O O O O O O O O O Si Si Si O O Si O Si Si Si O O Si O Si O O O O O O O O Si O O O O Hf O Hf Hf O O Hf O O Hf O O O O O O O O O Hf O O O O Hf Hf O Hf Hf Hf O O Hf O Hf O O Hf Hf Hf O Hf O Hf Hf O Hf O O O O O O O O O O O O Hf O O Hf O O Hf Hf O O O O Sm Sm O O O La O O O O O O La Sm La La O Sm", "tags": "00111101010010011110101010000111100000111001111110000100010111100000100121211221211121122222111212121221122221222221121211111112212111122221121211111111111111111111", "positions_angstrom": [[3.792, 8.636, 7.475], [7.759, 6.128, 5.742], [8.495, 1.031, 8.437], [9.395, 9.664, 12.006], [10.253, 8.921, 8.628], [0.256, 10.229, 11.415], [2.529, 9.743, 5.546], [4.064, 4.458, 9.422], [0.84, 8.974, 7.349], [9.637, 7.422, 8.687], [9.82, 1.981, 7.877], [0.315, 0.647, 5.857], [0.481, 9.412, 9.964], [5.934, 2.507, 5.451], [5.158, 8.145, 8.216], [5.878, 6.449, 13.76], [7.233, 2.803, 12.018], [3.232, 0.833, 8.866], [4.631, 1.264, 12.995], [5.305, 6.587, 7.834], [0.427, 5.321, 13.315], [7.894, 6.068, 7.353], [3.34, 5.269, 13.946], [7.062, 10.428, 5.406], [4.461, 9.308, 12.093], [6.581, 5.103, 5.294], [7.075, 1.338, 7.604], [5.059, 8.904, 5.168], [7.426, 7.683, 5.333], [5.085, 8.296, 9.786], [2.708, 7.774, 11.078], [8.268, 1.617, 9.906], [6.892, 1.901, 10.753], [0.003, 4.905, 5.881], [1.467, 10.311, 6.63], [2.9, 5.617, 5.675], [6.392, 8.9, 7.473], [5.436, 4.038, 5.759], [6.12, 0.518, 10.995], [4.339, 6.402, 13.181], [5.962, 2.873, 9.838], [0.161, 3.307, 5.727], [8.515, 2.015, 5.555], [3.365, 5.848, 15.455], [0.373, 1.318, 10.961], [9.125, 8.807, 18.231], [3.06, 2.251, 9.737], [9.773, 0.652, 15.614], [4.541, 2.837, 9.134], [7.073, 1.446, 5.985], [10.377, 5.223, 7.48], [4.625, 1.343, 8.183], [3.629, 8.592, 5.839], [9.004, 4.958, 9.645], [6.535, 8.962, 5.834], [9.963, 1.967, 6.257], [4.356, 5.309, 8.098], [8.408, 1.477, 15.934], [9.2, 5.596, 5.16], [5.526, 0.015, 12.462], [3.249, 10.095, 9.831], [3.802, 8.807, 10.673], [9.031, 10.016, 8.287], [1.372, 5.433, 5.207], [4.016, 4.548, 5.088], [2.956, 5.472, 7.3], [5.168, 4.098, 7.374], [2.117, 0.875, 7.704], [3.022, 0.227, 18.22], [3.246, 7.139, 5.267], [9.157, 5.873, 8.332], [5.939, 5.087, 14.655], [3.738, 7.319, 23.716], [8.99, 7.258, 15.888], [0.241, 10.133, 23.671], [4.17, 0.034, 16.482], [3.378, 9.853, 14.8], [0.24, 3.513, 22.181], [3.741, 8.765, 22.194], [6.931, 6.542, 12.523], [5.492, 4.928, 21.7], [9.131, 7.334, 19.685], [4.366, 8.431, 17.237], [2.592, 5.679, 18.09], [3.739, 3.512, 22.183], [0.373, 4.6, 14.752], [0.159, 1.786, 14.84], [5.492, 10.178, 21.71], [0.239, 4.879, 23.656], [7.238, 10.132, 23.671], [7.242, 4.88, 23.656], [1.99, 4.927, 21.7], [7.21, 3.804, 20.042], [0.354, 6.412, 19.939], [1.964, 9.593, 19.455], [7.237, 2.075, 23.712], [1.459, 8.338, 17.96], [7.237, 7.32, 23.715], [9.609, 9.704, 14.928], [5.489, 6.175, 23.286], [6.766, 1.758, 17.524], [3.738, 2.073, 23.714], [0.24, 8.766, 22.196], [-0.145, 8.528, 16.493], [1.691, 5.071, 19.709], [1.991, 2.398, 21.899], [8.99, 7.652, 21.905], [7.24, 8.766, 22.195], [8.989, 10.179, 21.715], [5.424, 4.575, 19.474], [5.489, 7.652, 21.903], [1.989, 10.179, 21.712], [8.989, 6.173, 23.286], [8.988, 0.931, 23.295], [1.989, 6.174, 23.286], [0.08, 8.884, 20.187], [8.958, 3.814, 18.862], [0.24, 2.075, 23.711], [9.333, -0.031, 19.503], [5.489, 0.927, 23.293], [0.168, 4.233, 12.072], [9.468, 3.416, 15.526], [1.483, 10.108, 12.521], [5.673, 1.281, 15.926], [-0.106, 3.578, 17.381], [3.59, 3.962, 20.048], [5.695, 6.473, 18.711], [8.989, 2.4, 21.901], [3.744, 10.131, 23.668], [8.417, 1.634, 18.844], [3.741, 4.878, 23.657], [1.425, 7.799, 15.453], [5.476, 3.15, 18.098], [0.634, 0.715, 19.469], [2.813, 7.164, 16.83], [8.99, 4.927, 21.699], [5.488, 2.399, 21.9], [7.238, 3.514, 22.182], [1.99, 7.653, 21.904], [2.965, 1.636, 16.014], [5.473, 8.598, 19.03], [1.99, 0.93, 23.294], [7.339, 8.549, 20.056], [0.24, 7.319, 23.715], [8.24, 3.993, 14.126], [8.569, 5.793, 18.601], [8.296, 8.431, 13.518], [8.326, 4.895, 11.996], [7.856, 3.721, 17.024], [5.946, 10.4, 18.154], [3.757, 8.728, 20.039], [6.036, 2.823, 14.161], [0.301, 3.617, 19.929], [0.072, 0.2, 16.958], [1.968, 5.864, 13.199], [6.715, 10.073, 13.391], [9.808, 6.45, 13.017], [6.332, 7.589, 14.801], [7.143, 6.127, 16.543], [2.493, 1.41, 13.858], [0.523, 3.226, 10.072], [1.679, 2.126, 17.794], [3.551, 3.699, 13.713], [2.528, 8.259, 13.34]]}, "notes_on_the_results": {"known_limit": "Where our DFT code holds a lanthanide's 4f shell in the core, it uses pslibrary's PAW files with an added f projector. That projector was set by agreement with VASP, so a repeat in VASP isn't wholly independent. "}, "run_times": ["melt and quench of 2 cells with the learned potential PET-MAD, 64 runs (164 atoms): 2,513 to 6,662 s each on 4 vCPUs (AMD EPYC, Intel Xeon).", "r²SCAN relaxation in our DFT code, 128 runs (164 atoms): 166 to 1,082 s each on 16 vCPUs (AMD EPYC, Intel Xeon).", "HSE06 single point in our DFT code, 4 runs (164 atoms): 564 to 1,004 s each on 16 vCPUs (AMD EPYC, Intel Xeon)."]}